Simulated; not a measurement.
{"material": "amorphous Tm₀.₉Nb₀.₁O₁.₆ on Ge", "family": "amorphous insulators on silicon, germanium and other cubic channels", "design": {"channel": "Ge", "host": "Tm", "guest": "Nb", "share": 0.1, "nitrogen": 0}, "what": "one periodic stack of amorphous Tm₀.₉Nb₀.₁O₁.₆ and Ge(001), with two interfaces", "formula": "Nb5Tm41Ge88O90", "method": "A stack is periodic, with two abrupt interfaces on Ge(001), and has no native oxide, interlayer, hydrogen or fixed charge. The insulator has just enough extra anions to take the electrons of the faces' cut bonds. The insulator was melted and quenched between the faces by the learned potential PET-MAD, with every mass set to 25 u, under restraints that keep the channel whole, its back bonds free of anions, the anions apart and the film unpolarised. Then r²SCAN relaxed it for up to about eight steps at one k-point, with the channel's inner planes held, and lined up the two sides by the potentials at their atoms. The insulator's edges are medians over 6 cells of the glass alone, which PET-MAD quenched and r²SCAN relaxed. They are from PBE0 with 1/ε∞ of exact exchange, in one snapshot of PET-MAD's zero-point and 300 K vibrations. The channel's edges are HSE06's at r²SCAN's lattice, with the valence edge raised as spin–orbit coupling raises r²SCAN's. The code is our DFT code, but for the channel's lattice and spin–orbit shift and the glass's ε∞, which are VASP's.", "check_against_measurements": {"summary": "This method failed its check, against internal photoemission from one group on 12 channels and photoemission from seven groups on silicon. Between channels, a change in the insulator's conduction edge over the channel's valence edge was 0.68 eV off (root mean square), where 0.5 was allowed and predicting no change gives 0.70. A change of insulator was 0.69 eV off for electrons, against 0.64, and 0.87 for holes, against 0.92. Without silica, both were about twice as far off as predicting no change. Against internal photoemission, the conduction edges of insulators other than silica lay 0.5 eV too low on silicon, on average, and 0.5 eV too high on germanium. Barriers for holes were 0.7 eV too high on average, and Al₂O₃'s and HfO₂'s on silicon 0.9 to 2.3 eV too high. Nine of the alloy channels weren't compared, SiGe among them. The channel's gap, which the barrier for electrons subtracts, is unchecked, as are the density, the permittivity and the bonds.", "properties": {}}, "known_limit": "Where our DFT code holds a lanthanide's 4f shell in the core, it uses pslibrary's PAW files with an added f projector. That projector was set by agreement with VASP, so a repeat in VASP isn't wholly independent.", "caveats": ["The potential feels no long-range field, and it sets where the ions near the interface end up, and so the interface's dipole. Melting eight pairs again in r²SCAN moved their mean barriers by up to 0.7 eV, and the standard errors leave that out.", "A stack has a gap if r²SCAN gives it over 0.3 eV at its one k-point. The others are averaged in, and the mean is unsound if they are the majority.", "The learned potential treated Tm as Lu. DFT has Tm with its 4f shell in the core, so the edges leave out any 4f levels.", "By our own rule, a cell is partly crystallised if its cations' strongest Bragg peak is over half a perfect crystal's. Glassy ones have 0.15 to 0.4 of it, and some lie between.", "The hybrid's gaps of these glasses can miss those of real films by about 2 eV either way. Silica's is 9.9 eV against a measured 8.9 (Afanas'ev and Stesmans, 2000)."], "this_stack": {"electron_barrier_ev": 2.239, "hole_barrier_ev": 2.773, "r2scan_gap_at_one_k_point_ev": 0.733}, "mean_of_all_stacks": {"electron_barrier_ev": 2.517, "hole_barrier_ev": 2.496, "percent_with_a_gap": 90.0}, "partly_crystallised": false, "strongest_bragg_peak_of_the_cations": 0.244, "mean_atom_of_the_channel_faces": {"bonds_to_insulator_anions": 2.125, "bonds_to_insulator_cations": 0.0, "bonds_along_the_face": 0.0, "share_with_under_four_bonds": 0.0}, "largest_force_left_ev_angstrom": 1.927, "quench_ps": 14.1, "structure_from_learned_potential": {"lattice_angstrom": [[11.361, 0.0, 0.0], [0.0, 11.361, 0.0], [0.0, 0.0, 30.462]], "sites_fractional": [["Ge", 0.0148, 0.9909, 0.463], ["Ge", 0.2841, 0.2731, 0.4658], ["Ge", 0.9781, 0.4652, 0.4754], ["Ge", 0.2857, 0.7933, 0.4642], ["Ge", 0.4909, 0.9981, 0.4616], ["Ge", 0.7835, 0.2581, 0.4788], ["Ge", 0.5074, 0.4801, 0.4635], ["Ge", 0.7917, 0.7906, 0.4654], ["Ge", 0.1303, 0.382, 0.4222], ["Ge", 0.3778, 0.1299, 0.4159], ["Ge", 0.1375, 0.8762, 0.4144], ["Ge", 0.3827, 0.6265, 0.4236], ["Ge", 0.6513, 0.3698, 0.4212], ["Ge", 0.8814, 0.1259, 0.4232], ["Ge", 0.6337, 0.8805, 0.4202], ["Ge", 0.8902, 0.6243, 0.4242], ["Ge", 0.0055, 0.2534, 0.3753], ["Ge", 0.2541, 0.0073, 0.3703], ["Ge", 0.0039, 0.7484, 0.3732], ["Ge", 0.2529, 0.5057, 0.3747], ["Ge", 0.5107, 0.2547, 0.3736], ["Ge", 0.7548, 0.0058, 0.3738], ["Ge", 0.5059, 0.7509, 0.3751], ["Ge", 0.7589, 0.5079, 0.3745], ["Ge", 0.125, 0.125, 0.3263], ["Ge", 0.375, 0.375, 0.3263], ["Ge", 0.125, 0.625, 0.3263], ["Ge", 0.375, 0.875, 0.3263], ["Ge", 0.625, 0.125, 0.3263], ["Ge", 0.875, 0.375, 0.3263], ["Ge", 0.625, 0.625, 0.3263], ["Ge", 0.875, 0.875, 0.3263], ["Ge", 0.0, 0.0, 0.2797], ["Ge", 0.25, 0.25, 0.2797], ["Ge", 0.0, 0.5, 0.2797], ["Ge", 0.25, 0.75, 0.2797], ["Ge", 0.5, 0.0, 0.2797], ["Ge", 0.75, 0.25, 0.2797], ["Ge", 0.5, 0.5, 0.2797], ["Ge", 0.75, 0.75, 0.2797], ["Ge", 0.125, 0.375, 0.2331], ["Ge", 0.375, 0.125, 0.2331], ["Ge", 0.125, 0.875, 0.2331], ["Ge", 0.375, 0.625, 0.2331], ["Ge", 0.625, 0.375, 0.2331], ["Ge", 0.875, 0.125, 0.2331], ["Ge", 0.625, 0.875, 0.2331], ["Ge", 0.875, 0.625, 0.2331], ["Ge", 0.0, 0.25, 0.1865], ["Ge", 0.25, 0.0, 0.1865], ["Ge", 0.0, 0.75, 0.1865], ["Ge", 0.25, 0.5, 0.1865], ["Ge", 0.5, 0.25, 0.1865], ["Ge", 0.75, 0.0, 0.1865], ["Ge", 0.5, 0.75, 0.1865], ["Ge", 0.75, 0.5, 0.1865], ["Ge", 0.125, 0.125, 0.1399], ["Ge", 0.375, 0.375, 0.1399], ["Ge", 0.125, 0.625, 0.1399], ["Ge", 0.375, 0.875, 0.1399], ["Ge", 0.625, 0.125, 0.1399], ["Ge", 0.875, 0.375, 0.1399], ["Ge", 0.625, 0.625, 0.1399], ["Ge", 0.875, 0.875, 0.1399], ["Ge", 0.9997, 0.9979, 0.0927], ["Ge", 0.247, 0.2555, 0.0921], ["Ge", 0.9965, 0.5035, 0.0912], ["Ge", 0.2503, 0.7483, 0.0902], ["Ge", 0.494, 0.0073, 0.0913], ["Ge", 0.7425, 0.2547, 0.0901], ["Ge", 0.4977, 0.5019, 0.094], ["Ge", 0.7479, 0.7505, 0.0946], ["Ge", 0.1147, 0.3726, 0.0449], ["Ge", 0.3736, 0.1426, 0.0419], ["Ge", 0.1243, 0.8792, 0.0422], ["Ge", 0.3558, 0.5981, 0.0462], ["Ge", 0.6123, 0.3831, 0.0416], ["Ge", 0.8636, 0.1151, 0.0482], ["Ge", 0.6159, 0.8681, 0.0503], ["Ge", 0.8648, 0.6268, 0.0452], ["Ge", 0.995, 0.2288, 0.0029], ["Ge", 0.2315, 0.0328, 0.9964], ["Ge", 0.9637, 0.7777, 0.0002], ["Ge", 0.2213, 0.4802, 0.986], ["Ge", 0.4597, 0.2996, 0.989], ["Ge", 0.739, 0.9854, 0.002], ["Ge", 0.498, 0.7242, 0.0094], ["Ge", 0.7265, 0.5224, 0.9947], ["O", 0.5512, 0.0523, 0.8756], ["Tm", 0.9757, 0.4899, 0.7385], ["O", 0.5618, 0.89, 0.6278], ["Tm", 0.3759, 0.8567, 0.7859], ["O", 0.8979, 0.2768, 0.9627], ["O", 0.8617, 0.5169, 0.5161], ["O", 0.1112, 0.0256, 0.5072], ["Nb", 0.4458, 0.7893, 0.6052], ["Tm", 0.8155, 0.1903, 0.594], ["Tm", 0.1487, 0.2291, 0.7557], ["O", 0.3552, 0.4719, 0.6622], ["Tm", 0.2259, 0.5816, 0.8063], ["O", 0.9693, 0.8031, 0.8417], ["Tm", 0.1734, 0.4648, 0.6587], ["O", 0.6521, 0.2426, 0.7545], ["Tm", 0.3619, 0.7002, 0.9035], ["Tm", 0.4974, 0.1396, 0.7321], ["Tm", 0.925, 0.3794, 0.9063], ["O", 0.3009, 0.0201, 0.9442], ["O", 0.4117, 0.7126, 0.6559], ["O", 0.4204, 0.0914, 0.6694], ["Tm", 0.5195, 0.2466, 0.5379], ["O", 0.6744, 0.2229, 0.6443], ["O", 0.111, 0.5695, 0.6007], ["Tm", 0.6535, 0.3858, 0.7032], ["Tm", 0.6809, 0.9269, 0.848], ["Tm", 0.9692, 0.959, 0.6755], ["O", 0.9329, 0.3129, 0.4911], ["O", 0.0515, 0.008, 0.8835], ["O", 0.0844, 0.4657, 0.948], ["Tm", 0.6917, 0.3664, 0.8085], ["O", 0.7434, 0.7744, 0.5211], ["O", 0.7191, 0.0267, 0.597], ["O", 0.0137, 0.3575, 0.6802], ["Tm", 0.4839, 0.9554, 0.9307], ["O", 0.9938, 0.7275, 0.9463], ["O", 0.617, 0.641, 0.9806], ["O", 0.9252, 0.0776, 0.5562], ["O", 0.7701, 0.7733, 0.885], ["O", 0.0266, 0.9754, 0.7926], ["O", 0.5491, 0.0921, 0.5001], ["Tm", 0.0065, 0.7146, 0.6303], ["Tm", 0.923, 0.1275, 0.8401], ["Nb", 0.9435, 0.843, 0.774], ["O", 0.3756, 0.4585, 0.8141], ["O", 0.3423, 0.2128, 0.7707], ["Tm", 0.8099, 0.1393, 0.7431], ["Tm", 0.1587, 0.9153, 0.5624], ["O", 0.2053, 0.7675, 0.5138], ["Tm", 0.5078, 0.5972, 0.8158], ["O", 0.5272, 0.2779, 0.9378], ["O", 0.2239, 0.2878, 0.6932], ["O", 0.6405, 0.037, 0.961], ["O", 0.5348, 0.8089, 0.8887], ["O", 0.1743, 0.7673, 0.7854], ["Nb", 0.0752, 0.2207, 0.6529], ["O", 0.0353, 0.2517, 0.8772], ["O", 0.5305, 0.7504, 0.7727], ["O", 0.8012, 0.0283, 0.8876], ["O", 0.253, 0.2276, 0.5188], ["O", 0.7772, 0.8137, 0.7944], ["Tm", 0.6484, 0.6426, 0.9076], ["Tm", 0.9618, 0.4739, 0.5737], ["Tm", 0.4765, 0.5284, 0.6143], ["O", 0.177, 0.7586, 0.8939], ["Tm", 0.7142, 0.6035, 0.5432], ["O", 0.7167, 0.2622, 0.5326], ["O", 0.3925, 0.8922, 0.4872], ["O", 0.5504, 0.4888, 0.754], ["O", 0.6159, 0.5412, 0.6631], ["O", 0.9733, 0.5538, 0.8757], ["O", 0.514, 0.9954, 0.7815], ["O", 0.5914, 0.6838, 0.5898], ["O", 0.3111, 0.8873, 0.7198], ["O", 0.3218, 0.6052, 0.7414], ["Tm", 0.1653, 0.1452, 0.9046], ["O", 0.8501, 0.9534, 0.7304], ["O", 0.2385, 0.6185, 0.9588], ["Tm", 0.0886, 0.1889, 0.5498], ["O", 0.9006, 0.8961, 0.486], ["O", 0.4659, 0.3647, 0.5883], ["O", 0.0135, 0.8079, 0.5687], ["O", 0.9494, 0.6485, 0.7756], ["O", 0.0711, 0.5998, 0.6885], ["Nb", 0.5957, 0.0722, 0.6354], ["O", 0.429, 0.7974, 0.9653], ["Tm", 0.4051, 0.3831, 0.8822], ["O", 0.7969, 0.2876, 0.8618], ["Tm", 0.8499, 0.6546, 0.8343], ["O", 0.6875, 0.5522, 0.8398], ["O", 0.8609, 0.8421, 0.6344], ["O", 0.6395, 0.0405, 0.6987], ["Tm", 0.8522, 0.9091, 0.5617], ["O", 0.8446, 0.6008, 0.6046], ["O", 0.9197, 0.1395, 0.6566], ["Tm", 0.915, 0.8831, 0.9059], ["O", 0.4844, 0.56, 0.8913], ["O", 0.857, 0.8905, 0.978], ["O", 0.1855, 0.3056, 0.6132], ["O", 0.7662, 0.5034, 0.9391], ["O", 0.5501, 0.2875, 0.8485], ["O", 0.3586, 0.7061, 0.8326], ["Tm", 0.2125, 0.6044, 0.5444], ["O", 0.3052, 0.9791, 0.8349], ["Tm", 0.264, 0.9856, 0.6634], ["Tm", 0.3767, 0.2703, 0.6401], ["Tm", 0.1455, 0.8841, 0.8418], ["O", 0.0123, 0.8134, 0.7187], ["O", 0.4153, 0.3595, 0.4841], ["O", 0.1307, 0.8485, 0.6497], ["Tm", 0.4197, 0.1294, 0.831], ["O", 0.1468, 0.4229, 0.7654], ["O", 0.3089, 0.2248, 0.874], ["O", 0.9651, 0.2064, 0.7743], ["O", 0.3365, 0.3847, 0.963], ["O", 0.1392, 0.0801, 0.6064], ["Tm", 0.6606, 0.8912, 0.7453], ["O", 0.5743, 0.521, 0.5126], ["O", 0.1184, 0.0922, 0.6951], ["O", 0.0886, 0.4842, 0.5178], ["O", 0.7635, 0.0598, 0.8026], ["O", 0.115, 0.1388, 0.9762], ["O", 0.8024, 0.4224, 0.7476], ["Tm", 0.365, 0.406, 0.7432], ["O", 0.3719, 0.6489, 0.5731], ["O", 0.2226, 0.537, 0.8769], ["O", 0.4803, 0.3077, 0.6986], ["O", 0.6592, 0.7538, 0.7019], ["O", 0.4893, 0.1371, 0.5942], ["Nb", 0.1032, 0.6099, 0.911], ["Tm", 0.7157, 0.7154, 0.6411], ["Tm", 0.1897, 0.7424, 0.716], ["O", 0.9713, 0.297, 0.5925], ["Tm", 0.6634, 0.1871, 0.8999], ["Tm", 0.5091, 0.6448, 0.7138], ["O", 0.3258, 0.9006, 0.5977]]}, "structure_after_r2scan": {"lattice_angstrom": [[11.361, 0.0, 0.0], [0.0, 11.361, 0.0], [0.0, 0.0, 30.462]], "sites_fractional": [["Ge", 0.0081, 0.9849, 0.4617], ["Ge", 0.273, 0.2642, 0.4635], ["Ge", 0.9715, 0.4685, 0.4694], ["Ge", 0.2833, 0.7943, 0.4637], ["Ge", 0.4904, 0.9946, 0.4609], ["Ge", 0.7858, 0.2585, 0.4786], ["Ge", 0.4974, 0.4658, 0.4638], ["Ge", 0.7881, 0.7866, 0.4632], ["Ge", 0.1255, 0.378, 0.4206], ["Ge", 0.3726, 0.1223, 0.4158], ["Ge", 0.1368, 0.8756, 0.4134], ["Ge", 0.3784, 0.6231, 0.4255], ["Ge", 0.6486, 0.3683, 0.4212], ["Ge", 0.8783, 0.1225, 0.4234], ["Ge", 0.633, 0.8809, 0.4191], ["Ge", 0.8857, 0.6257, 0.4214], ["Ge", 0.0022, 0.2497, 0.3743], ["Ge", 0.2519, 0.0049, 0.3686], ["Ge", 0.0037, 0.7485, 0.3718], ["Ge", 0.251, 0.5035, 0.3744], ["Ge", 0.5072, 0.2508, 0.3738], ["Ge", 0.7538, 0.0049, 0.3727], ["Ge", 0.5036, 0.748, 0.3753], ["Ge", 0.7555, 0.5055, 0.3732], ["Ge", 0.125, 0.125, 0.3263], ["Ge", 0.375, 0.375, 0.3263], ["Ge", 0.125, 0.625, 0.3263], ["Ge", 0.375, 0.875, 0.3263], ["Ge", 0.625, 0.125, 0.3263], ["Ge", 0.875, 0.375, 0.3263], ["Ge", 0.625, 0.625, 0.3263], ["Ge", 0.875, 0.875, 0.3263], ["Ge", 0.0, 0.0, 0.2797], ["Ge", 0.25, 0.25, 0.2797], ["Ge", 0.0, 0.5, 0.2797], ["Ge", 0.25, 0.75, 0.2797], ["Ge", 0.5, 0.0, 0.2797], ["Ge", 0.75, 0.25, 0.2797], ["Ge", 0.5, 0.5, 0.2797], ["Ge", 0.75, 0.75, 0.2797], ["Ge", 0.125, 0.375, 0.2331], ["Ge", 0.375, 0.125, 0.2331], ["Ge", 0.125, 0.875, 0.2331], ["Ge", 0.375, 0.625, 0.2331], ["Ge", 0.625, 0.375, 0.2331], ["Ge", 0.875, 0.125, 0.2331], ["Ge", 0.625, 0.875, 0.2331], ["Ge", 0.875, 0.625, 0.2331], ["Ge", 0.0, 0.25, 0.1865], ["Ge", 0.25, 0.0, 0.1865], ["Ge", 0.0, 0.75, 0.1865], ["Ge", 0.25, 0.5, 0.1865], ["Ge", 0.5, 0.25, 0.1865], ["Ge", 0.75, 0.0, 0.1865], ["Ge", 0.5, 0.75, 0.1865], ["Ge", 0.75, 0.5, 0.1865], ["Ge", 0.125, 0.125, 0.1399], ["Ge", 0.375, 0.375, 0.1399], ["Ge", 0.125, 0.625, 0.1399], ["Ge", 0.375, 0.875, 0.1399], ["Ge", 0.625, 0.125, 0.1399], ["Ge", 0.875, 0.375, 0.1399], ["Ge", 0.625, 0.625, 0.1399], ["Ge", 0.875, 0.875, 0.1399], ["Ge", 0.9989, 0.9976, 0.0935], ["Ge", 0.2468, 0.2548, 0.0929], ["Ge", 0.9964, 0.503, 0.092], ["Ge", 0.2501, 0.7477, 0.0907], ["Ge", 0.4956, 0.0054, 0.0922], ["Ge", 0.7423, 0.2535, 0.0911], ["Ge", 0.497, 0.502, 0.0941], ["Ge", 0.7478, 0.7494, 0.095], ["Ge", 0.1132, 0.3705, 0.0458], ["Ge", 0.3726, 0.138, 0.0436], ["Ge", 0.1217, 0.8768, 0.0429], ["Ge", 0.3541, 0.5974, 0.0462], ["Ge", 0.6107, 0.3801, 0.0421], ["Ge", 0.8604, 0.1126, 0.049], ["Ge", 0.6131, 0.8638, 0.0503], ["Ge", 0.8638, 0.6246, 0.0453], ["Ge", 0.9929, 0.2256, 0.0048], ["Ge", 0.2296, 0.0295, 0.9994], ["Ge", 0.9619, 0.7764, 0.0016], ["Ge", 0.2223, 0.4751, 0.9879], ["Ge", 0.4582, 0.2907, 0.9907], ["Ge", 0.7372, 0.9808, 0.0033], ["Ge", 0.4974, 0.719, 0.0087], ["Ge", 0.7227, 0.5211, 0.9959], ["O", 0.5525, 0.0411, 0.876], ["Tm", 0.9741, 0.4303, 0.7439], ["O", 0.5379, 0.8704, 0.6178], ["Tm", 0.3703, 0.8316, 0.7865], ["O", 0.9004, 0.2678, 0.9623], ["O", 0.8407, 0.5089, 0.506], ["O", 0.0992, 0.0325, 0.5052], ["Nb", 0.4182, 0.7687, 0.5973], ["Tm", 0.8144, 0.1573, 0.5981], ["Tm", 0.1438, 0.1813, 0.7577], ["O", 0.3367, 0.4497, 0.6626], ["Tm", 0.2082, 0.5621, 0.8068], ["O", 0.9592, 0.8162, 0.8362], ["Tm", 0.1531, 0.4415, 0.6579], ["O", 0.6385, 0.2149, 0.7548], ["Tm", 0.3632, 0.6869, 0.9023], ["Tm", 0.4857, 0.1122, 0.729], ["Tm", 0.9217, 0.3787, 0.9076], ["O", 0.2972, 0.0142, 0.9472], ["O", 0.3946, 0.6943, 0.6492], ["O", 0.4026, 0.0636, 0.6653], ["Tm", 0.5242, 0.2488, 0.5363], ["O", 0.6667, 0.1936, 0.6422], ["O", 0.0794, 0.5342, 0.6015], ["Tm", 0.6311, 0.3677, 0.7008], ["Tm", 0.6744, 0.9123, 0.8468], ["Tm", 0.9514, 0.9335, 0.6738], ["O", 0.9343, 0.3139, 0.4902], ["O", 0.0471, 0.0048, 0.8859], ["O", 0.0819, 0.4619, 0.9514], ["Tm", 0.6863, 0.3499, 0.8078], ["O", 0.7318, 0.7586, 0.517], ["O", 0.7102, 0.9994, 0.5926], ["O", 0.0059, 0.3285, 0.6804], ["Tm", 0.4809, 0.9479, 0.9312], ["O", 0.9949, 0.7285, 0.948], ["O", 0.6156, 0.637, 0.9793], ["O", 0.9434, 0.023, 0.5695], ["O", 0.7711, 0.7652, 0.8826], ["O", 0.0408, 0.0046, 0.7935], ["O", 0.5434, 0.0933, 0.4986], ["Tm", 0.9839, 0.6754, 0.6336], ["Tm", 0.9241, 0.1298, 0.8424], ["Nb", 0.9223, 0.8881, 0.7783], ["O", 0.3671, 0.4379, 0.815], ["O", 0.3366, 0.1814, 0.7707], ["Tm", 0.8093, 0.1458, 0.7386], ["Tm", 0.1232, 0.9138, 0.5615], ["O", 0.1911, 0.786, 0.5101], ["Tm", 0.503, 0.5749, 0.8134], ["O", 0.5245, 0.2642, 0.94], ["O", 0.2126, 0.2446, 0.6926], ["O", 0.6396, 0.0298, 0.9615], ["O", 0.5349, 0.7986, 0.8888], ["O", 0.1796, 0.7577, 0.7908], ["Nb", 0.0763, 0.1892, 0.6565], ["O", 0.0367, 0.2523, 0.8793], ["O", 0.5213, 0.7261, 0.7701], ["O", 0.7956, 0.0225, 0.8869], ["O", 0.238, 0.2349, 0.5175], ["O", 0.7699, 0.7992, 0.7907], ["Tm", 0.6527, 0.63, 0.9047], ["Tm", 0.9382, 0.4492, 0.5647], ["Tm", 0.4468, 0.5107, 0.6104], ["O", 0.1745, 0.75, 0.8935], ["Tm", 0.6968, 0.585, 0.5383], ["O", 0.7257, 0.2472, 0.533], ["O", 0.3986, 0.8829, 0.4863], ["O", 0.5354, 0.4696, 0.751], ["O", 0.5908, 0.5219, 0.6593], ["O", 0.9664, 0.5587, 0.8805], ["O", 0.5187, 0.9731, 0.7827], ["O", 0.5652, 0.6612, 0.5828], ["O", 0.3031, 0.8489, 0.7194], ["O", 0.3007, 0.5836, 0.7425], ["Tm", 0.1626, 0.141, 0.9081], ["O", 0.8306, 0.9571, 0.7257], ["O", 0.2419, 0.6114, 0.9592], ["Tm", 0.0924, 0.183, 0.5539], ["O", 0.8982, 0.8866, 0.4873], ["O", 0.4478, 0.3437, 0.5881], ["O", 0.0185, 0.7605, 0.5694], ["O", 0.9849, 0.5853, 0.7837], ["O", 0.0504, 0.5742, 0.6909], ["Nb", 0.5781, 0.0436, 0.6304], ["O", 0.4261, 0.7903, 0.965], ["Tm", 0.4007, 0.3705, 0.8824], ["O", 0.7953, 0.2781, 0.8621], ["Tm", 0.8572, 0.6477, 0.8271], ["O", 0.6919, 0.54, 0.8369], ["O", 0.8432, 0.8074, 0.6333], ["O", 0.613, 0.0068, 0.6923], ["Tm", 0.8374, 0.8752, 0.564], ["O", 0.8165, 0.5736, 0.5971], ["O", 0.912, 0.1186, 0.6605], ["Tm", 0.9085, 0.8792, 0.9065], ["O", 0.4866, 0.5461, 0.8909], ["O", 0.8556, 0.8884, 0.9791], ["O", 0.174, 0.2825, 0.6133], ["O", 0.7648, 0.4938, 0.9411], ["O", 0.5481, 0.2757, 0.8498], ["O", 0.3584, 0.6825, 0.8327], ["Tm", 0.1606, 0.6322, 0.5479], ["O", 0.3103, 0.9603, 0.8373], ["Tm", 0.2509, 0.9489, 0.6638], ["Tm", 0.363, 0.243, 0.6383], ["Tm", 0.1441, 0.8795, 0.843], ["O", 0.9902, 0.8114, 0.7322], ["O", 0.411, 0.3383, 0.4781], ["O", 0.1024, 0.8149, 0.657], ["Tm", 0.4195, 0.1136, 0.8311], ["O", 0.1564, 0.3805, 0.7632], ["O", 0.3095, 0.2081, 0.8754], ["O", 0.9568, 0.2229, 0.7737], ["O", 0.3353, 0.3753, 0.965], ["O", 0.1408, 0.0631, 0.6112], ["Tm", 0.6476, 0.868, 0.7408], ["O", 0.562, 0.4706, 0.5166], ["O", 0.1053, 0.0537, 0.6985], ["O", 0.0706, 0.5017, 0.5134], ["O", 0.7936, 0.0352, 0.8001], ["O", 0.1152, 0.1365, 0.98], ["O", 0.7869, 0.3858, 0.7437], ["Tm", 0.3478, 0.3799, 0.7445], ["O", 0.3399, 0.6313, 0.5673], ["O", 0.2165, 0.5248, 0.8785], ["O", 0.4647, 0.2807, 0.6976], ["O", 0.6286, 0.7366, 0.6959], ["O", 0.4804, 0.1223, 0.5905], ["Nb", 0.1026, 0.6041, 0.9132], ["Tm", 0.6844, 0.6874, 0.6364], ["Tm", 0.1589, 0.7187, 0.7226], ["O", 0.9559, 0.2763, 0.5874], ["Tm", 0.6621, 0.1765, 0.9014], ["Tm", 0.4786, 0.626, 0.7106], ["O", 0.2896, 0.8731, 0.5953]]}, "definitions": "The barrier for holes is the channel's valence edge less the insulator's, and that for electrons is the insulator's conduction edge less the channel's. By our own rule, the glass's valence edge passes over one filled level for every 20 anions, which in oxides usually puts it 0.2 to 0.7 eV under the highest, and with nitrogen can put it further. Its conduction edge passes over up to as many empty levels that are spread over fewer than ten atoms.", "run_times": ["r²SCAN and HSE06 on the channel's crystal in our DFT code (8 atoms): 44 s on 16 vCPUs (Intel Xeon).", "melt, quench and vibrations of the glass with PET-MAD, 6 runs (99 atoms): 1,556 to 1,687 s each on 4 vCPUs (AMD EPYC).", "r²SCAN relaxation of the glass in our DFT code, 6 runs (99 atoms): 271 to 730 s each on 16 vCPUs (AMD EPYC, Intel Xeon).", "levels of the glass in our DFT code, once with HSE06 and twice with dielectric-dependent PBE0, 6 runs (99 atoms): 265 to 635 s each on 16 vCPUs (AMD EPYC, Intel Xeon).", "melt and quench of the insulator on the channel with PET-MAD, 10 runs (224 atoms): 965 to 1,758 s each on 16 vCPUs (AMD EPYC).", "r²SCAN relaxation of the stack in our DFT code, 10 runs (224 atoms): 332 to 953 s each on 16 vCPUs (AMD EPYC, Intel Xeon)."]}